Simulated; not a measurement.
{"formula": "CuAm2(SO4)2(TeO3)2", "space_group": "P-1", "property": "orbital make-up of the electronic states", "method": {"name": "r²SCAN+U (U = 3 eV on Cu), with Löwdin's projections of the states", "program": "our DFT code", "known_error": "In our tests on eleven compounds of Cr to Ni, VASP's U, which acts on other orbitals than our DFT code's, gave the d states 1 to 9 points more of the valence edge, in one made the lowest empty state another band's, and moved the d states' centre up by up to 0.4 eV and the anion's p down by up to 0.6 in the five where those were compared, while another choice of orbitals often changes a share by 10 to 60% of itself."}, "notes": ["Our DFT code projects the states on free atoms' orbitals, made orthogonal by Löwdin's method, and our own script averages over energy, so counts and shares are approximate.", "A shell's centre is the mean energy of the middle 80% of its filled states, over all its element's atoms, and its marks are the means around their 10% and 90% points. Its count includes its share of the bonds, so a formally empty shell has one too.", "What a shell has below the lowest energy that is counted, as in the 2s bands of N, O and F, is left out, so its count can be short.", "Energies are from the valence-band top, and states are counted down to −12 eV, or −17 for Te 5s. A shell may have gaps between its marks, so its centre is a mean and needn't be a level. Weight in a distant band can pull a mark far out, and the centre too.", "The U lowers the filled states of the shell that it acts on and raises the empty ones, so these figures depend on its size.", "In reality the 5f states of Am are much changed by spin–orbit coupling and by correlation, which are left out, so their figures are only a rough guide.", "The shares of the highest filled and the lowest empty state are means over any states that are degenerate with them. Those within 0.3 eV can differ, since a flatter band nearby can outweigh that state.", "The rest of the states lies in shells that aren't named, such as most elements' outer s, or in no orbital, as between the atoms. Most metals' empty p shells aren't projected on, so their neighbours' counts and shares take in part of that weight.", "The d shell of Am is wide enough to take in part of the neighbours' states, so its weight in the filled states can be too high.", "These states are calculated without spin–orbit coupling, which would split Te 5p.", "The remaining notes are on the crystal's structure and ground state.", "Nearly all the compounds of Am from which the hull is built are copies of like elements' compounds, so a missing competing phase is likelier than usual.", "A partly filled 5f shell has several states in r²SCAN, and a calculation can end in one that is up to 0.1 eV per atom above the lowest, with another gap and another ranking of the magnetic orders. In our tests against measurement, r²SCAN bound trivalent americium too weakly, by about 0.8 eV for each Am atom, and tetravalent by 0.4. So it can make americium divalent where it really isn't.", "The ground state's moments on americium are the spins alone, without the orbital moments that spin–orbit coupling brings. In trivalent americium, the usual kind, the orbital moment cancels the spin, so americium may really have no moment.", "r²SCAN puts the filled 5f levels of americium too high and the empty ones too low, so the real gap may be much wider than r²SCAN's, as it was by 1.5 to 2 eV in our tests of three dioxides.", "The ground state's two gaps alone don't show whether spin–orbit coupling has inverted the bands.", "With spin–orbit coupling a gap in r²SCAN+U is usually too narrow, unless the bands are inverted, so it needn't be nearer the real one than the gap without.", "r²SCAN+U can choose the wrong magnetic order, or give one to a crystal that really has none."], "caution": "The crystal's structure or ground state is in some doubt; see the notes after the results.", "structure": {"cell": {"a": 5.234, "b": 8.061, "c": 8.281, "alpha": 61.58, "beta": 74.49, "gamma": 85.39}, "sites": [["Cu", "1a", 0, 0, 0], ["Am", "2i", 0.0676, 0.2514, 0.5175], ["Te", "2i", 0.4917, 0.7324, 0.1505], ["S", "2i", 0.2563, 0.7472, 0.7561], ["O", "2i", 0.1342, 0.7501, 0.9353], ["O", "2i", 0.1441, 0.5893, 0.7465], ["O", "2i", 0.1943, 0.9212, 0.5925], ["O", "2i", 0.2553, 0.9265, 0.1523], ["O", "2i", 0.2667, 0.5623, 0.3868], ["O", "2i", 0.2683, 0.1848, 0.7644], ["O", "2i", 0.4547, 0.2683, 0.2693]], "relaxed_in": "r²SCAN+U (U = 3 eV on Cu)", "starting_structure": "a guess, made by putting other elements into another crystal's structure, with its cell estimated from like compounds, by learned potentials and a fit to DFT's volumes"}, "values": {"filled_shells": {"Cu 3d": {"electrons_per_atom": 9.2, "centre_eV": -4.34, "lower_mark_eV": -6.6, "upper_mark_eV": -2.2}, "Am 6d": {"electrons_per_atom": 1.1, "centre_eV": -5.13, "lower_mark_eV": -8.9, "upper_mark_eV": -2.6}, "Am 5f": {"electrons_per_atom": 6.2, "centre_eV": -0.59, "lower_mark_eV": -2.1, "upper_mark_eV": -0.1}, "Te 5s": {"electrons_per_atom": 1.4, "centre_eV": -9.36, "lower_mark_eV": -11.1, "upper_mark_eV": -2.5}, "Te 5p": {"electrons_per_atom": 1.9, "centre_eV": -5.41, "lower_mark_eV": -7.1, "upper_mark_eV": -2.4}, "S 3p": {"electrons_per_atom": 1.2, "centre_eV": -7.92, "lower_mark_eV": -8.4, "upper_mark_eV": -5.9}, "O 2p": {"electrons_per_atom": 4.9, "centre_eV": -4.31, "lower_mark_eV": -8.0, "upper_mark_eV": -2.2}}, "shares_within_0.3_eV_of_the_valence_band_top_percent": {"Am 5f": 91, "O 2p": 7, "the rest": 1}, "shares_within_0.3_eV_of_the_conduction_band_bottom_percent": {"Am 5f": 89, "O 2p": 6, "Te 5p": 1, "Am 6d": 1, "the rest": 2}, "shares_of_the_highest_filled_state_percent": {"Am 5f": 86, "O 2p": 11, "the rest": 2}, "shares_of_the_lowest_empty_state_percent": {"Am 5f": 90, "O 2p": 4, "Te 5p": 2, "Cu 3d": 1, "Am 6d": 1, "the rest": 2}, "other_spins_edge_below_the_valence_band_top_eV": 1.39, "other_spins_edge_above_the_conduction_band_bottom_eV": 2.39, "top_and_bottom_have_opposite_spins": false}, "ground_state": {"method": "r²SCAN+U", "program": "our DFT code", "energy_above_hull_meV_per_atom": 0, "magnetic_order": "ferrimagnetic", "kind_of_order_is_decided_in_this_method": false}, "notes_on_the_results": {"notes": ["The remaining notes are on the crystal's structure and ground state.", "The magnetic order is undecided, since the lowest states are too close to rank with confidence.", "The gap depends on the order: in r²SCAN+U and on the same k-points, another state, with opposed spins and no net moment, has a gap that is 0.09 eV wider.", "The electrons with a U may settle in several states, and this is the lowest that a search found in this cell."]}, "run_times": {"this_property": ["Our DFT code, r²SCAN+U single point with density of states (21 atoms, 96 k-points, 704-point k-mesh for the density of states, spin-polarised): 5.6 min on 16 vCPUs (AMD EPYC)."]}}